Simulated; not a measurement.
{"formula": "C20H19N", "space_group": "P-1", "property": "relaxed structure and formation energy", "method": {"name": "r²SCAN+rVV10", "program": "dft", "known_error": "On molecular and organic crystals with hydrogen in our tests, none with a Hubbard U, it put 14 formation energies 0.1 eV per atom below their measured enthalpies, and made volumes 5% too small, on average. Its competing phases and elements may have used any of our builds. Put on one zero, their energies agreed within 0.13 meV per atom in nine of ten, but about one magnetic run in fifty ended in another state."}, "notes": ["A learned potential took the relaxation's first steps, and DFT finished it. No distortion of lower symmetry was looked for, except any that an order of spins or orbitals brings, so the crystal may be unstable against one.", "The hull is built from a list of measured and predicted phases of these elements, in the same method. Most of those were relaxed by a learned potential and then loosely by DFT, which in a few left the potential's cell as it was.", "The formation energy leaves out zero-point energy, which matters with so much hydrogen.", "The cohesive energy is relative to free atoms, and not to free molecules.", "An organic compound can lie far above the hull and still keep, since its bonds change only over high barriers.", "The groups are judged by their atoms' distances, and leave out bonds to metals.", "A label such as C1 counts that element's sites, in the structure's order.", "The formation energy is relative to graphite, H₂ molecules and N₂ molecules.", "Our list of phases has no other structure of this formula, so none was compared.", "In a crystal of molecules, the gap in r²SCAN+rVV10 was typically 35 to 45% narrower than by G₀W₀ in our tests."], "structure": {"cell": {"a": 9.211, "b": 9.347, "c": 10.009, "alpha": 68.49, "beta": 82.68, "gamma": 61.7}, "sites": [["C", "2i", 0.0494, -0.003, 0.1798], ["C", "2i", 0.0765, 0.9738, 0.7246], ["C", "2i", 0.0888, 0.2495, 0.6732], ["C", "2i", 0.0984, 0.2126, 0.2075], ["C", "2i", 0.1042, 0.8513, 0.6617], ["C", "2i", 0.1401, 0.0886, 0.1428], ["C", "2i", 0.1708, 0.0721, 0.6938], ["C", "2i", 0.1755, 0.3407, 0.6611], ["C", "2i", 0.1819, 0.3223, 0.1779], ["C", "2i", 0.2074, 0.4106, 0.0376], ["C", "2i", 0.228, 0.8153, 0.5501], ["C", "2i", 0.2314, 0.3434, 0.2929], ["C", "2i", 0.2754, 0.05, 0.0407], ["C", "2i", 0.2793, 0.5187, 0.0132], ["C", "2i", 0.3063, 0.4487, 0.2681], ["C", "2i", 0.33, 0.5373, 0.1282], ["C", "2i", 0.3432, 0.9911, 0.6948], ["C", "2i", 0.3482, 0.257, 0.6686], ["C", "2i", 0.4298, 0.0828, 0.6814], ["C", "2i", 0.4423, 0.3511, 0.6683], ["H", "2i", 0.0449, 0.6837, 0.331], ["H", "2i", 0.0768, 0.9004, 0.1317], ["H", "2i", 0.109, 0.4772, 0.6492], ["H", "2i", 0.1657, 0.3997, 0.9469], ["H", "2i", 0.1945, 0.7596, 0.4883], ["H", "2i", 0.2105, 0.2764, 0.4017], ["H", "2i", 0.2326, 0.9332, 0.4781], ["H", "2i", 0.2304, 0.1345, 0.9299], ["H", "2i", 0.2942, 0.5904, 0.904], ["H", "2i", 0.3247, 0.9169, 0.0443], ["H", "2i", 0.3526, 0.7228, 0.5989], ["H", "2i", 0.3449, 0.4626, 0.3587], ["H", "2i", 0.3766, 0.0676, 0.0654], ["H", "2i", 0.3872, 0.6207, 0.1083], ["H", "2i", 0.4118, 0.8537, 0.7119], ["H", "2i", 0.4034, 0.4059, 0.754], ["H", "2i", 0.4184, 0.4601, 0.5678], ["H", "2i", 0.4249, 0.7349, 0.3162], ["H", "2i", 0.4363, 0.984, 0.3149], ["N", "2i", 0.0178, 0.7629, 0.6957]], "relaxed_in": "r²SCAN+rVV10", "before_relaxation": {"source": "a measured one from the Crystallography Open Database", "space_group": "P-1", "cell": {"a": 9.396, "b": 9.469, "c": 10.283, "alpha": 68.38, "beta": 81.45, "gamma": 62.37}, "sites": [["C", "2i", 0.0478, 0.0027, 0.1774], ["C", "2i", 0.0756, 0.9726, 0.7272], ["C", "2i", 0.0902, 0.2451, 0.6773], ["C", "2i", 0.0973, 0.2123, 0.2088], ["C", "2i", 0.1028, 0.855, 0.6628], ["C", "2i", 0.1378, 0.0928, 0.1432], ["C", "2i", 0.1691, 0.0715, 0.6982], ["C", "2i", 0.1744, 0.3364, 0.6638], ["C", "2i", 0.1804, 0.3217, 0.1811], ["C", "2i", 0.2019, 0.4154, 0.0448], ["C", "2i", 0.2241, 0.8247, 0.5503], ["C", "2i", 0.2333, 0.3364, 0.2929], ["C", "2i", 0.2727, 0.0567, 0.0417], ["C", "2i", 0.2741, 0.5206, 0.0223], ["C", "2i", 0.3077, 0.4399, 0.2694], ["C", "2i", 0.3278, 0.5327, 0.134], ["C", "2i", 0.3366, 0.9943, 0.7006], ["C", "2i", 0.3416, 0.2573, 0.6706], ["C", "2i", 0.4208, 0.0863, 0.6859], ["C", "2i", 0.4342, 0.3525, 0.667], ["H", "2i", 0.0275, 0.6971, 0.3267], ["H", "2i", 0.0716, 0.9214, 0.1321], ["H", "2i", 0.1156, 0.4585, 0.6504], ["H", "2i", 0.1644, 0.4057, 0.9668], ["H", "2i", 0.1958, 0.7761, 0.4936], ["H", "2i", 0.2172, 0.2716, 0.3902], ["H", "2i", 0.2291, 0.9311, 0.489], ["H", "2i", 0.2304, 0.1306, 0.9462], ["H", "2i", 0.2855, 0.5894, 0.9258], ["H", "2i", 0.313, 0.9401, 0.0452], ["H", "2i", 0.3316, 0.7434, 0.5941], ["H", "2i", 0.3457, 0.4487, 0.3491], ["H", "2i", 0.3615, 0.0747, 0.0641], ["H", "2i", 0.3799, 0.6102, 0.1159], ["H", "2i", 0.3954, 0.8743, 0.713], ["H", "2i", 0.3984, 0.4032, 0.741], ["H", "2i", 0.4145, 0.4446, 0.5752], ["H", "2i", 0.4484, 0.7263, 0.3198], ["H", "2i", 0.4617, 0.9688, 0.3129], ["N", "2i", 0.0179, 0.7658, 0.6947]]}}, "values": {"formation_energy_eV_per_atom": -0.033, "energy_above_hull_meV_per_atom": 132, "cohesive_energy_eV_per_atom": 5.12, "band_gap_eV": 3.31, "gap_is_direct": false, "least_direct_gap_eV": 3.33, "density_g_per_cm3": 1.29, "volume_Å3_per_atom": 8.81, "magnetic_order": "none", "covalent_groups_of_non_metals_per_formula_unit": {"C20H19N": 1}, "dimensions_of_bonding": 0, "is_polar": false, "nearest_neighbours_Å": {"C–H": 1.08, "C–N": 1.33, "C–C": 1.39}, "neighbours": {"C1, C3, C8, C10, C12, C14, C15, C16, C17 and C19": "1 H at 1.08 to 1.09 Å and 2 C at 1.39 to 1.40 Å (C–C–C 120 to 122°)", "C2, C6, C7, C9 and C18": "3 C at 1.39 to 1.50 Å", "C4 and C5": "1 N at 1.33 to 1.34 Å and 2 C at 1.41 to 1.50 Å", "C11, C13 and C20": "3 H at 1.09 Å and 1 C at 1.50 Å", "H1, H2, H3, H4, H5, H6, H7, H8, H9, H10, H11, H12, H13, H14, H15, H16, H17, H18 and H19": "1 C at 1.08 to 1.09 Å", "N": "2 C at 1.33 and 1.34 Å (121° apart)"}, "lowest_mixture_of_other_formulas": [{"formula": "CH4", "space_group": "I-43m", "share_of_atoms": 0.5, "formation_energy_eV_per_atom": -0.258, "structure_is_from": "the Materials Project"}, {"formula": "C", "share_of_atoms": 0.4}, {"formula": "NH3", "space_group": "P2_13", "share_of_atoms": 0.1, "formation_energy_eV_per_atom": -0.365, "structure_is_from": "the Materials Project"}], "energy_above_that_mixture_meV_per_atom": 132}, "measured": ["Measured at 150 K: a = 9.396 Å, b = 9.469 Å, c = 10.283 Å, α = 68.38°, β = 81.45° and γ = 62.37° (Donohoe et al., Organic letters, 2011; COD 1501961). The relaxed volume is 6.4% smaller. In the measured cell, the relaxed fractional coordinates put every atom but H within 0.11 Å of its measured place, and every H within 0.23 Å. A measured place of H is often rough, above all where it was found with X-rays, which hardly see H and put it too near the atom that it is bonded to."], "notes_on_the_results": {"notes": ["Its volume ends 6% smaller than in the measured structure from which it began. The calculation leaves out thermal and zero-point expansion.", "The strongest bonds, judged by their lengths, form separate C₂₀H₁₉N groups, and the shortest contact between those is H–H at 2.11 Å. Between atoms other than H it is C–C at 3.37 Å.", "No moments survive from a start with parallel spins.", "The band gap is indirect, from the zone-boundary point k = (0.5, 0.5, 0) to Γ. The least direct gap lies at a point near k = (−0.03, 0.26, 0.23). Here k is in the reciprocal axes of the conventional cell."]}, "run_times": {"relaxation_and_ground_state": ["The learned potential PET-MAD, first guess at the structure, which DFT may not use (80 atoms): 67 s on 4 vCPUs (AMD EPYC).", "r²SCAN+rVV10 single point (80 atoms, 18 k-points, spin-polarised): 12 s on 16 vCPUs (AMD EPYC).", "r²SCAN+rVV10 relaxation, 3 runs (80 atoms): from 22 s (4×4×4 k-mesh, 2 steps) to 29 s (3×3×3 k-mesh, 2 steps) on 16 vCPUs, summing to 75 s.", "r²SCAN+rVV10 single point with band energies, 2 runs (80 atoms, 3×3×3 k-mesh): 18 s (bands at 60 k-points) and 28 s (bands at 96 k-points) on 16 vCPUs (AMD EPYC).", "Together these used 40 vCPU-minutes."]}}